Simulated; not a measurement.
{"formula": "C4H4Mn3O10P2", "space_group": "P-1", "property": "refractive index and optical absorption", "method": {"name": "r²SCAN+U+rVV10 by independent particles, moved to HSE06's gap, without excitons, local fields, phonons or spin–orbit coupling", "program": "dft", "known_error": "We have no test on magnets, and in our tests on 54 other crystals with direct gaps over 1.2 eV, it missed the refractive index measured below the gap by 3% on average."}, "notes": ["In a magnet one shift for all transitions is crude, and those within an ion's own shell, which colour many such crystals, are missing.", "The onsets share the error of HSE06's gap. We have no test on such salts of divalent manganese, and in our tests on ten ionic halides without moments, to which it gave 4 to 6 eV, HSE06 was 1.1 to 2.6 eV narrower than the measured band gap.", "Coordinates of k are in the reciprocal axes of the conventional cell.", "The remaining notes are on the crystal's structure and ground state.", "In our tests on oxides of divalent Mn or Ni, the gap in r²SCAN with a U was mostly too narrow, by up to 1.8 eV.", "r²SCAN+U+rVV10 can choose the wrong magnetic order, or give one to a crystal that really has none."], "caution": "The crystal's structure or ground state is in some doubt; see the notes after the results.", "values": {"refractive_index_at_long_wavelengths": 1.7, "electronic_permittivity": 2.89, "refractive_index_at_589_nm": 1.72, "refractive_index_at_589_nm_by_polarisation": {"at 27° from b": 1.67, "at 22° from a": 1.74, "at 24° from c": 1.75}, "birefringence_at_long_wavelengths": 0.075, "birefringence_at_589_nm": 0.082, "abbe_number": 50, "onset_of_direct_absorption_at_1_per_μm_eV": 4.92, "onset_above_band_gap_eV": 0.13, "onset_of_direct_absorption_at_10_per_μm_eV": 6.64, "direct_absorption_at_589_nm_per_μm": 0, "efficiency_of_an_ideal_solar_cell_0.5_μm_thick_by_direct_absorption_percent": 0.0}, "structure": {"cell": {"a": 6.399, "b": 8.325, "c": 9.975, "alpha": 106.95, "beta": 96.44, "gamma": 101.45}, "sites": [["Mn", "2i", 0.0979, 0.3225, 0.4499], ["Mn", "2i", 0.1941, 0.9425, 0.8783], ["Mn", "2i", 0.3901, 0.1179, 0.6168], ["H", "2i", 0.0335, 0.3175, 0.9278], ["H", "2i", 0.1015, 0.5825, 0.1803], ["H", "2i", 0.4371, 0.6349, 0.847], ["H", "2i", 0.4652, 0.5035, 0.292], ["C", "2i", 0.1053, 0.7015, 0.154], ["C", "2i", 0.2309, 0.2743, 0.1665], ["C", "2i", 0.3185, 0.7577, 0.108], ["C", "2i", 0.4609, 0.3695, 0.2336], ["P", "2i", 0.0742, 0.8584, 0.3153], ["P", "2i", 0.4237, 0.7183, 0.6363], ["O", "2i", 0.0157, 0.0134, 0.2825], ["O", "2i", 0.0806, 0.3167, 0.2332], ["O", "2i", 0.1117, 0.2296, 0.6252], ["O", "2i", 0.1831, 0.1551, 0.0492], ["O", "2i", 0.202, 0.5955, 0.5612], ["O", "2i", 0.2872, 0.907, 0.4211], ["O", "2i", 0.3257, 0.827, 0.0119], ["O", "2i", 0.3926, 0.897, 0.7164], ["O", "2i", 0.4199, 0.2775, 0.4685], ["O", "2i", 0.4862, 0.7335, 0.1714]], "relaxed_in": "r²SCAN+U+rVV10 (U = 1.7 eV on Mn)", "starting_structure": "a measured one from the Crystallography Open Database"}, "ground_state": {"method": "r²SCAN+U+rVV10", "program": "dft", "energy_above_hull_meV_per_atom": 130, "magnetic_order": "ferrimagnetic", "kind_of_order_is_decided_in_this_method": false}, "notes_on_the_results": {"notes": ["Every transition is moved up by 1.09 eV, which makes the least direct gap 4.86 eV, as in HSE06. The band gap in HSE06 is 4.78 eV, and without phonons nothing is absorbed between the two.", "The transition across r²SCAN+U+rVV10's least direct gap, at the zone-boundary point k = (0.5, 0, −0.5), is weak: its Kane energy 2|p|²/m is 0.03 eV, as a mean over polarisations. The first transition at that point whose mean Kane energy is 1 eV or more lies 2.41 eV higher.", "Some polarisation reaches 1 per μm at 4.89 eV, and at 5.39 eV all of them do, a spread of 0.50 eV. The first polarisation lies nearly perpendicular to the ab plane and the last at 41° from b, 71° apart.", "Up to 12 eV, the mean ε₂, smoothed by 0.1 eV, has a peak of 0.36 at 5.6 eV.", "The remaining notes are on the crystal's structure and ground state.", "The magnetic order is undecided, since the lowest states are too close to rank with confidence.", "The gap depends on the order: in r²SCAN+U+rVV10 and on the same k-points, another state, with opposed spins and no net moment, has a gap that is 0.18 eV wider."]}, "run_times": {"this_property": ["HSE06 single point with band energies (46 atoms, 12 k-points, bands at 6 k-points, spin-polarised): 58 s on 16 vCPUs (AMD EPYC).", "r²SCAN+U+rVV10 single point with independent-particle optics (46 atoms, 96 k-points, 48-point k-mesh for the optics, 286 bands, k·p interpolation between the k-points, spin-polarised): 3.3 min on 16 vCPUs (AMD EPYC).", "r²SCAN+U+rVV10 single point with independent-particle optics (46 atoms, 96 k-points, 1 k-point for the optics, 102 empty bands, spin-polarised): 2.9 min on 16 vCPUs (AMD EPYC).", "Together these used 1.9 vCPU-hours."]}}